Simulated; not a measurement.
{"formula": "K2YbCdAs2", "space_group": "P-4m2", "property": "electric field gradients and quadrupole couplings", "method": {"name": "r²SCAN+rVV10", "program": "dft", "known_error": "In our tests on 74 crystals, 83 quadrupole couplings of various elements lay typically 10% from the measured ones, and within 25% four times in five, though small ones can be far off."}, "notes": ["The gradients are for atoms at rest. Vzz is the tensor's principal value of largest size. A coupling is the size of eQVzz/h, for the isotope's tabulated quadrupole moment Q (Stone, IAEA, INDC(NDS)-0833, 2021).", "Spin–orbit coupling is left out, which can move the gradients at and beside Yb. In our tests it moved some heavy elements' by next to nothing, and Bi's in Bi₂Se₃ by over half.", "The remaining notes are on the crystal's structure and ground state.", "r²SCAN binds trivalent Yb too weakly, by about 0.6 eV for each Yb atom beyond its usual error, and divalent YbCl₂ by 0.4, in our tests against measurement.", "r²SCAN puts ytterbium's filled 4f states too high, so the real gap may be much wider than r²SCAN's.", "The ground state's two gaps alone don't show whether spin–orbit coupling has inverted the bands.", "With spin–orbit coupling a gap in r²SCAN+rVV10 is usually too narrow, unless the bands are inverted, so it needn't be nearer the real one than the gap without."], "caution": "Some of these results are doubtful; see the notes after them.", "values": {"sites": {"K": {"Vzz_1e21_V_per_m2": -0.38, "asymmetry": 0.68, "isotope": "39K", "quadrupole_coupling_size_MHz": 0.554, "highest_NQR_line_MHz": 0.298}, "Yb": {"Vzz_1e21_V_per_m2": null}, "Cd": {"Vzz_1e21_V_per_m2": 4.35, "asymmetry": 0.0}, "As": {"Vzz_1e21_V_per_m2": -16.5, "asymmetry": 0.82, "Vzz_axis": "at right angles to c", "isotope": "75As", "quadrupole_coupling_size_MHz": 124, "highest_NQR_line_MHz": 68.6}}}, "structure": {"cell": {"a": 4.684, "c": 7.872}, "sites": [["K", "2g", 0, 0.5, 0.3615], ["Yb", "1a", 0, 0, 0], ["Cd", "1b", 0.5, 0.5, 0], ["As", "2g", 0, 0.5, 0.7961]], "relaxed_in": "r²SCAN+rVV10", "starting_structure": "a calculated one from the Open Quantum Materials Database"}, "ground_state": {"method": "r²SCAN+rVV10", "program": "dft", "energy_above_hull_meV_per_atom": 0, "magnetic_order": "none"}, "notes_on_the_results": {"notes": ["In 10²¹ V/m², Vzz comes out as +2.14 (asymmetry 0.00) at Yb. That isn't given as a value, since the f shell may be partly filled, and this calculation can't be relied on for which of its orbitals are filled.", "By Löwdin's projections, As's p orbital along the axis of Vzz holds 1.55 electrons, and the two across it 1.40 each on average. These counts move charge from anions to cations, so they compare only between sites with like neighbours, and to about 0.03 electron. In our tests an imbalance of under 0.2 electron followed the gradient poorly.", "Where the asymmetry is near 1, Vzz's sign and axis say little."]}, "run_times": {"this_property": ["r²SCAN+rVV10 single point with electric field gradients (6 atoms, 216 k-points): 28 s on 4 vCPUs (Intel Xeon).", "r²SCAN+rVV10 single point (6 atoms, 216 k-points): 28 s on 4 vCPUs (Intel Xeon).", "Together these used 3.7 vCPU-minutes."]}}